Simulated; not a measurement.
{"formula": "(NH4)2V(NH3)Cl5", "space_group": "Pnma", "property": "orbital make-up of the electronic states", "method": {"name": "r²SCAN+U+rVV10 (U = 1 eV on V), with Löwdin's projections of the states", "program": "our DFT code", "known_error": "In our tests on eleven compounds of Cr to Ni, VASP's U, which acts on other orbitals than our DFT code's, gave the d states 1 to 9 points more of the valence edge, in one made the lowest empty state another band's, and moved the d states' centre up by up to 0.4 eV and the anion's p down by up to 0.6 in the five where those were compared, while another choice of orbitals often changes a share by 10 to 60% of itself."}, "notes": ["Our DFT code projects the states on free atoms' orbitals, made orthogonal by Löwdin's method, and our own script averages over energy, so counts and shares are approximate.", "A shell's centre is the mean energy of the middle 80% of its filled states, over all its element's atoms, and its marks are the means around their 10% and 90% points. Its count includes its share of the bonds, so a formally empty shell has one too.", "What a shell has below the lowest energy that is counted, as in the 2s bands of N, O and F, is left out, so its count can be short.", "Energies are from the valence-band top, and states are counted down to −12 eV. A shell may have gaps between its marks, so its centre is a mean and needn't be a level. Weight in a distant band can pull a mark far out, and the centre too.", "The U lowers the filled states of the shell that it acts on and raises the empty ones, so these figures depend on its size.", "The shares of the highest filled and the lowest empty state are means over any states that are degenerate with them. Those within 0.3 eV can differ, since a flatter band nearby can outweigh that state.", "The rest of the states lies in shells that aren't named, such as most elements' outer s, or in no orbital, as between the atoms. Most metals' empty p shells aren't projected on, so their neighbours' counts and shares take in part of that weight.", "The remaining notes are on the crystal's structure and ground state.", "In our tests on oxides, the gap in r²SCAN with a U missed measured ones by 0.5 eV on average, and was about as often too wide as too narrow.", "r²SCAN+U+rVV10 can choose the wrong magnetic order, or give one to a crystal that really has none."], "caution": "The crystal's structure or ground state is in some doubt; see the notes after the results.", "structure": {"cell": {"a": 13.33, "b": 10.597, "c": 6.709}, "sites": [["V", "4c", 0.1098, 0.25, 0.1875], ["N", "4c", 0.4893, 0.25, 0.5169], ["N", "8d", 0.1376, 0.5029, 0.6645], ["H", "4c", 0.4213, 0.25, 0.4468], ["H", "8d", 0.0118, 0.6726, 0.1069], ["H", "8d", 0.0647, 0.5121, 0.7123], ["H", "8d", 0.1376, 0.5001, 0.5107], ["H", "8d", 0.1684, 0.0788, 0.7213], ["H", "8d", 0.1784, 0.5791, 0.7131], ["Cl", "4c", -0.001, 0.25, 0.459], ["Cl", "4c", 0.2148, 0.25, 0.9023], ["Cl", "4c", 0.254, 0.25, 0.3934], ["Cl", "8d", 0.1062, 0.0199, 0.1837]], "relaxed_in": "r²SCAN+U+rVV10 (U = 1 eV on V)", "starting_structure": "a calculated one from the Materials Project"}, "values": {"filled_shells": {"V 3d": {"electrons_per_atom": 3.2, "centre_eV": -1.61, "lower_mark_eV": -3.5, "upper_mark_eV": 0.0}, "N 2p": {"electrons_per_atom": 4.2, "centre_eV": -7.63, "lower_mark_eV": -8.3, "upper_mark_eV": -3.9}, "H 1s": {"electrons_per_atom": 0.5, "centre_eV": -7.96, "lower_mark_eV": -8.3, "upper_mark_eV": -6.2}, "Cl 3p": {"electrons_per_atom": 5.6, "centre_eV": -2.19, "lower_mark_eV": -3.4, "upper_mark_eV": -1.2}}, "shares_within_0.3_eV_of_the_valence_band_top_percent": {"V 3d": 72, "Cl 3p": 26, "H 1s": 1, "N 2p": 1, "the rest": 1}, "shares_within_0.3_eV_of_the_conduction_band_bottom_percent": {"V 3d": 86, "Cl 3p": 11, "H 1s": 1, "the rest": 1}, "shares_of_the_highest_filled_state_percent": {"V 3d": 70, "Cl 3p": 28, "N 2p": 1, "the rest": 1}, "shares_of_the_lowest_empty_state_percent": {"V 3d": 88, "Cl 3p": 9, "H 1s": 1, "the rest": 1}}, "ground_state": {"method": "r²SCAN+U+rVV10", "program": "our DFT code", "energy_above_hull_meV_per_atom": 0, "magnetic_order": "antiferromagnetic"}, "notes_on_the_results": {"notes": ["The remaining notes are on the crystal's structure and ground state.", "The electrons with a U may settle in several states, and this is the lowest that a search found in this cell."]}, "run_times": {"this_property": ["Our DFT code, r²SCAN+U+rVV10 single point with density of states (80 atoms, 36 k-points, 270-point k-mesh for the density of states, spin-polarised): 9.5 min on 16 vCPUs (Intel Xeon)."]}}